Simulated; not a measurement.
{"title": "NF₃ breaking its N–F bond, on bare β-Si₃N₄(10-10)", "sort": "an etchant's dissociation", "process": "chemical etching, by neutral molecules or atoms in a vacuum, with no ions, light or solvent", "equation": "the surface + NF₃(g) → 2 F (each on 1 Si) + NF (on 1 Si), with the surface's N44–Si80 and N45–Si81 and N47–Si83 parted", "notation": "A star marks an atom that is bound to the rest of the solid, a dot a dangling bond, and (g) one molecule or atom in the gas.", "surface": "bare β-Si₃N₄(10-10).", "molecules": ["NF₃, nitrogen trifluoride"], "series": [{"series": "A molecule breaks one of its bonds on a bare surface (the surface: bare β-Si₃N₄(10-10))", "what_changes": "the etchant", "here": "NF₃"}, {"series": "A molecule breaks one of its bonds on a bare surface (the etchant: NF₃)", "what_changes": "the surface and its site", "here": "bare β-Si₃N₄(10-10)"}], "method": {"slab": "The slab was cut from the bulk crystal, with six planes of Si. Its lowest layers are held at the bulk's places, and their cut bonds are capped with H. Its top was annealed with the learned potential PET-MAD-S 1.6, and r²SCAN+rVV10 then chose among several forms. For this record DFT relaxed all but the 48 held atoms of the slab's 96 (Si₃₆N₄₈H₁₂), in a periodic cell of 11.56 by 11.56 Å at 98° (1.32 nm²) that is 22.5 Å high. The cell's sides and the held atoms' places were set beforehand, with our DFT code, another plane-wave PAW code.", "dft": "Plane-wave PAW DFT in VASP 6.6.1, with a cutoff of 500 eV, the Γ point alone, Gaussian smearing of 0.01 eV and a dipole correction. Each gas is one molecule in a box, at the same cutoff. The PAW datasets are VASP's F_GW_new, H_GW, N_GW_new and Si, whose projectors are applied in real space on slabs. Structures were converged on r²SCAN+rVV10's own forces, to 0.03 eV/Å unless a doubt says otherwise, by our optimiser, in which a learned potential only chooses the next point. Each energy is then a single point from a fresh start, with its total moment held at a whole number. Where a closed shell on a slab had orbitals that polarise easily, or a narrow gap, a start with opposed moments was tried too, and a triplet if that won, if the gap was narrow or, in r²SCAN+rVV10, if one atom had filled and empty levels close together. A molecule with a small gap was tried at other total moments. Other methods began from r²SCAN+rVV10's moments, and on a slab kept an open shell's total. The lowest state is given, and that search can miss a lower one. The values in HSE06-D3(BJ), rev-vdW-DF2 and RPBE are such single points on r²SCAN+rVV10's structures, and not those methods' own minima or saddles. RPBE has no dispersion term, so can put a state that dispersion binds, as it does a large adsorbed molecule, far too high. Short launches in RPBE start each run, seed its spins, and print the charges of r²SCAN+rVV10's orbitals, which they then hold still. Their energies and forces, of which VASP can warn, aren't used. HSE06's exact exchange is on VASP's coarser grid (PRECFOCK = Fast), which by an estimate puts about 1% of such cases off by 0.02 to 0.05 eV, or over 10% of a small value.", "search": "Paths were searched with the potential PET-MAD (PET-MAD-S 1.6, learned from r²SCAN without spin), with D3(BJ) added. From 4 choices of reacting atoms it relaxed 112 poses with the bonds half made, tried to climb from 17 of them to saddles, and drove the bonds from 10 other starts, and found 10 paths, repeats included. 4 of the lowest paths were then tried in DFT. The record gives one that runs downhill from the gas if there is one, and otherwise the lowest, preferring those without side reactions. Each saddle has a negative curvature in DFT, and was followed down on both sides. A lower path, or another reaction altogether, may exist. Any barrier between the gas and the path's start wasn't searched for in DFT. Beside those counts, a second search from 40 new starts, with another learned potential, offered DFT no further path. The lowest product was sought from poses of the whole gas, and then by 206 relaxations in another learned potential, with the fragments set down at random sites or as in like cases' products. DFT relaxed 3 of the forms that those searches gave. The times that are listed leave out those searches' runs on the potentials.", "zero_point_terms": "They are harmonic, from the vibrations of 10 atoms at and around the reacting bonds, with all the others held. DFT's are from central differences of 0.03 Å, which soften the turning of an X–H, so that a free H₂'s or HF's reads up to about 200i cm⁻¹. "}, "known_errors": ["This sort of step hasn't been checked against measurements. Where 17 saddles from the same search were set against experiments, mostly for small molecules on silicon and metals, r²SCAN+rVV10's energy from the gas was off by 0.38 eV on average (70% of their mean size), and too low in 16. These checks, and any counts of repeated searches, are from calculations in our DFT code, another code. The quickest 26 of 28 steps that were searched afresh in both codes had the same sort of outcome, though in one a search found only a part of the path. Their r²SCAN+rVV10 barriers and other energies differed by a mean 0.018 eV (under 2%), and by at most 0.05 eV but for two reaction energies (0.13 and 0.28 eV), whose searches probably found different products. The other 2 weren't compared.", "In a random 44 steps with a whole barrier, a harder search from another seed moved that by a mean 0.04 eV (3%), and lowered no highest saddle by over 0.05 eV, but in two it found only a barrier 0.3 or 0.5 eV (5 or 48%) higher. Of eight with a partial or stray path, it lowered one by 1.05 eV (75% of those barriers' mean). Of 11 with no barrier, it gave a saddle in one. ", "Energies are electronic ones, extrapolated to no smearing, with no zero-point, thermal or entropy terms and no spin–orbit coupling. They hold for this slab and coverage, and the slab's size wasn't varied for this case.", "The usual search tries only some starts, at nearby pairs of sites, so for a dissociation it can miss a much easier route, such as an attack from another side or by a farther atom."], "doubts": ["Some of these results are doubtful; see the notes after them."], "reacting_bonds": {"mechanism_searched": "One N–F bond parts. The halves were drawn towards open atoms of the surface, but are free to end anywhere, or to part further.", "site_and_mechanism": "with F drawn to Si and N to N", "bonds_to_break": ["F98–N97"], "pairs_that_the_search_drew_together": ["Si79–F98", "N65–N97"]}, "outcome": "One saddle was found on the path. The lowest product found with no other bond of the gas parted is F (on 1 Si) + NF₂ (on 1 Si), with the surface's N44–Si80 and N45–Si81 and N47–Si83 parted, which leaves two unpaired electrons on the surface.", "values": [{"quantity": "barrier", "definition": "The energy of the saddle less that of the path's start.", "eV": {"r²SCAN+rVV10": 0.11, "HSE06-D3(BJ)": 0.64, "rev-vdW-DF2": -0.03, "RPBE": 0.05}, "agreement": "The slab's 3 methods with dispersion lie on both sides of zero, and span 0.67 eV, or 609% of r²SCAN+rVV10's value.", "zero_point_term_to_add_eV": {"r²SCAN+rVV10": -0.06}}, {"quantity": "saddle's energy from the gas", "definition": "The energy of the saddle less that of the reactants apart. It's negative where the saddle lies below the gas's level.", "eV": {"r²SCAN+rVV10": -0.49, "HSE06-D3(BJ)": 0.09, "rev-vdW-DF2": -0.51, "RPBE": 0.07}, "agreement": "The slab's 3 methods with dispersion disagree on the sign, and span 0.60 eV, or 122% of r²SCAN+rVV10's value. RPBE, without dispersion, has the opposite sign to r²SCAN+rVV10.", "zero_point_term_to_add_eV": {"r²SCAN+rVV10": 0.01}}, {"quantity": "reverse barrier", "definition": "The energy of the saddle less that of the path's end.", "eV": {"r²SCAN+rVV10": 8.41, "HSE06-D3(BJ)": 8.15, "rev-vdW-DF2": 7.6, "RPBE": 7.93}, "agreement": "The slab's 3 methods with dispersion span 0.81 eV, or 10% of r²SCAN+rVV10's value.", "zero_point_term_to_add_eV": {"r²SCAN+rVV10": 0.01}}, {"quantity": "largest rise", "definition": "Each method's own largest rise from one state to a later one, between the reactants and the products, among the states that it calculated. In r²SCAN+rVV10 it's from the path's start to the saddle.", "eV": {"r²SCAN+rVV10": 0.11, "HSE06-D3(BJ)": 0.64, "rev-vdW-DF2": 0.0, "RPBE": 0.07}, "agreement": "The slab's 3 methods with dispersion span 0.64 eV, or 582% of r²SCAN+rVV10's value.", "zero_point_term_to_add_eV": {"r²SCAN+rVV10": -0.06}}, {"quantity": "adsorption energy", "definition": "The energy of the path's start less that of the reactants apart. It's negative where the gas binds, before it reacts. Only places near the reacting sites were searched.", "eV": {"r²SCAN+rVV10": -0.6, "HSE06-D3(BJ)": -0.55, "rev-vdW-DF2": -0.47, "RPBE": 0.02}, "agreement": "The slab's 3 methods with dispersion agree on the sign, and span 0.13 eV, or 22% of r²SCAN+rVV10's value.", "zero_point_term_to_add_eV": {"r²SCAN+rVV10": 0.06}}, {"quantity": "reaction energy", "definition": "The energy of the path's end less that of the reactants apart. It's negative where the step releases energy. The product is the minimum in which this path ends, and may not be the lowest.", "eV": {"r²SCAN+rVV10": -8.9, "HSE06-D3(BJ)": -8.06, "rev-vdW-DF2": -8.1, "RPBE": -7.86}, "agreement": "The slab's 3 methods with dispersion agree on the sign, and span 0.84 eV, or 9% of r²SCAN+rVV10's value. RPBE, without dispersion, has the same sign as r²SCAN+rVV10.", "zero_point_term_to_add_eV": {"r²SCAN+rVV10": 0.0}}, {"quantity": "reaction energy to the lowest product found, with no further reaction", "definition": "The energy of the same bond's splitting, to the lowest product of a separate search over sites and conformers, which a learned potential proposed and DFT relaxed. No path to that product was calculated. This case's series take this value. In it N97 is bonded to F99, F100 and Si82; F98 is bonded to Si81. The lowest product also has N45–Si81 and N47–Si83 parted, which its energy includes. The path's own product is lower, but has reacted further.", "eV": {"r²SCAN+rVV10": -6.69, "HSE06-D3(BJ)": -6.02, "rev-vdW-DF2": -6.26, "RPBE": -5.87}, "agreement": "The slab's 3 methods with dispersion agree on the sign, and span 0.67 eV, or 10% of r²SCAN+rVV10's value. RPBE, without dispersion, has the same sign as r²SCAN+rVV10."}], "notes": ["In the potential, 3 of the 10 paths that were found reached the product with no saddle.", "HSE06-D3(BJ)'s values, and any that build on them, are less sure for the saddle, where r²SCAN+rVV10's gap is under 0.3 eV, since exact exchange on so few k-points can open a false gap."], "states": {"about": "All of these are r²SCAN+rVV10's, unless a key names another method. An atom's number is its place in the cell, and a bonded neighbour is any atom within about 1.3 times the sum of the covalent radii, which at a saddle can be a mere contact. Energies count from the surface before the step, with any arriving gas far away. An imaginary wavenumber is from DFT's curvature along a direction that the optimiser's model gave, so its size is roughly a lower limit. An atom's moment is that within its Voronoi cell. A slab's gap and edges are those of the whole thin slab at its k-points, surface states and underside included, so they aren't the material's own. Where a molecule has no bound empty level, its LUMO is a state of its box. The dipole is the whole cell's, and is positive where its positive end is on top. Bader's charges are from VASP's smooth valence density, in basins that critic2 found, and in tests lay up to 0.23 e from those of our DFT code (about 6% of Si's, and 10% of H's). ", "in_order": [{"state": "the surface before the step", "is": "a minimum", "bonded_neighbours_Å": {"N65": "Si79 1.63, Si59 1.77, Si58 1.77", "Si79": "N65 1.63, N69 1.65, N67 1.65"}, "bader_charges_e": {"N65": -2.3, "Si79": 2.99}, "gap_eV": {"r²SCAN+rVV10": 1.86, "HSE06-D3(BJ)": 2.73}, "band_edges_from_the_vacuum_eV": {"r²SCAN+rVV10": {"highest_filled": -5.13, "lowest_empty": -3.27}, "HSE06-D3(BJ)": {"highest_filled": -5.69, "lowest_empty": -2.96}}, "dipole_e_Å": -0.93}, {"state": "the arriving gas", "is": "a molecule of NF₃", "lengths_Å": {"F98–N97": 1.38}, "bonded_neighbours_Å": {"N97": "F100 1.38, F99 1.38, F98 1.38", "F98": "N97 1.38"}, "bader_charges_e": {"N97": 0.9, "F98": -0.3}, "homo_lumo_gap_eV": {"r²SCAN+rVV10": 8.01, "HSE06-D3(BJ)": 9.67}}, {"state": "the path's start", "is": "a minimum", "energy_eV": -0.6, "lengths_Å": {"F98–N97": 1.36, "Si79–F98": 2.92, "N65–N97": 2.87}, "bonded_neighbours_Å": {"N65": "Si79 1.64, Si59 1.77, Si58 1.77", "Si79": "N65 1.64, N69 1.66, N67 1.66, N97 2.10", "N97": "F99 1.35, F98 1.36, F100 1.36, Si79 2.10", "F98": "N97 1.36"}, "bader_charges_e": {"N65": -2.31, "Si79": 3.06, "N97": 0.75, "F98": -0.25, "sum over the atoms from the gas": 0.0}, "gap_eV": {"r²SCAN+rVV10": 1.89, "HSE06-D3(BJ)": 2.78}, "dipole_e_Å": -0.47, "other_bonds_since_the_reactants": "Si79–N97 formed"}, {"state": "the saddle", "is": "a saddle", "energy_eV": -0.49, "lengths_Å": {"F98–N97": 1.59, "Si79–F98": 2.89, "N65–N97": 2.84}, "imaginary_wavenumber_per_cm": 343, "bonded_neighbours_Å": {"N65": "Si79 1.65, Si58 1.76, Si59 1.76", "Si79": "N65 1.65, N67 1.67, N69 1.67, N97 1.96", "N97": "F99 1.33, F100 1.34, F98 1.59, Si79 1.96", "F98": "N97 1.59"}, "bader_charges_e": {"N65": -2.31, "Si79": 3.09, "N97": 0.49, "F98": -0.36, "sum over the atoms from the gas": -0.41}, "moments_muB": {"cell": 0.0, "N97": 0.25, "F98": 0.19}, "gap_eV": {"r²SCAN+rVV10": 0.0, "HSE06-D3(BJ)": 0.14}, "dipole_e_Å": -0.94}, {"state": "the path's end", "is": "a minimum", "energy_eV": -8.9, "lengths_Å": {"F98–N97": 3.03, "Si79–F98": 3.41, "N65–N97": 2.77}, "bonded_neighbours_Å": {"N65": "Si79 1.70, Si59 1.72, Si58 1.72", "Si79": "N65 1.70, N69 1.72, N67 1.72, N97 1.80", "N97": "F99 1.39, Si79 1.80", "F98": "Si80 1.58"}, "bader_charges_e": {"N65": -2.32, "Si79": 3.07, "N97": -0.45, "F98": -0.84, "sum over the atoms from the gas": -2.47}, "moments_muB": {"cell": 0.0, "N97": 0.81, "N73": -0.44, "N75": -0.43, "N78": -0.43}, "gap_eV": {"r²SCAN+rVV10": 0.86, "HSE06-D3(BJ)": 1.68}, "dipole_e_Å": -1.18, "other_bonds_since_the_reactants": "Si79–N97, Si80–F98 and Si81–F100 formed, and N44–Si80, N45–Si81, N47–Si83 and N97–F100 parted"}]}, "structures": {"about": "Positions in Å of the reacting groups and the atoms that hold them, with the vacuum along +z. The minima and saddles are r²SCAN+rVV10's. The slab is periodic in its plane, so two bonded atoms may be printed a cell apart.", "the path's start": "Si58 -1.36 8.39 11.65; Si59 0.84 6.47 11.65; N65 0.35 8.13 12.01; N67 3.02 9.01 12.36; N69 0.87 10.88 12.35; Si79 1.39 9.31 12.48; Si80 3.71 7.56 11.81; Si81 -0.66 11.37 11.81; N97 1.23 9.12 14.56; F98 1.54 7.88 15.01; F99 2.00 9.96 15.29; F100 -0.03 9.34 15.03", "the saddle": "Si58 -1.35 8.39 11.65; Si59 0.83 6.48 11.66; N65 0.34 8.12 12.03; N67 3.01 9.00 12.34; N69 0.87 10.87 12.35; Si79 1.38 9.29 12.58; Si80 3.68 7.54 11.86; Si81 -0.66 11.35 11.83; N97 1.30 9.08 14.53; F98 1.85 7.63 14.89; F99 2.06 9.91 15.25; F100 0.08 9.12 15.08", "the path's end": "Si58 -1.40 8.30 11.70; Si59 0.75 6.42 11.70; N65 0.25 8.02 12.12; N67 2.89 8.81 12.34; N69 0.69 10.73 12.34; Si79 1.28 9.19 12.80; Si80 3.44 7.26 12.80; Si81 -0.92 11.06 12.80; N97 1.10 8.99 14.58; F98 3.47 7.11 14.38; F99 1.94 9.96 15.11; F100 -1.07 11.07 14.38"}, "notes_on_the_results": {"doubts": ["This is the cleaved face, on which half of the threefold Si atoms have sunk towards a fourth N. It has states in the gap.", "By the path's end, N44–Si80, N45–Si81, N47–Si83 and N97–F100 parted too. The search didn't ask for that, and the energies include it.", "A lower electronic state turned up at the path's end, and was relaxed there. The path itself was followed in a higher one.", "In the saddle the slab has no gap over its k-points, as where a carrier spreads through it, so its total moment is only the one that was imposed. ", "The single point of the saddle, whose energy is the one used, lies 0.14 eV below the run that made its structure, so the two are probably in different electronic states."]}, "run_times": ["search for the step's paths with the learned potential PET-MAD and D3(BJ) (100 atoms): 1,948 s on 16 vCPUs (AMD EPYC).", "starts for a second search with the learned potential PET-MAD and D3(BJ) (100 atoms): 367 s on 8 vCPUs (AMD EPYC).", "searches for saddles and their ends with a learned potential, and not DFT (100 atoms): 82 s on one shared H100.", "r²SCAN+rVV10 relaxation in VASP, with the learned potential PET-MAD choosing the steps, 8 runs (96 to 100 atoms): 170 to 1,921 s each on 32 vCPUs (AMD EPYC, Intel Xeon).", "r²SCAN+rVV10 single point in VASP, after a rough start in RPBE, 11 runs (96 to 100 atoms): 167 to 4,005 s each on 32 vCPUs (AMD EPYC, Intel Xeon).", "r²SCAN+rVV10 relaxation of a molecule in VASP, with the learned potential PET-MAD choosing the steps (4 atoms): 192 s on 8 vCPUs (AMD EPYC).", "r²SCAN+rVV10 single point of a molecule in VASP, after a rough start in RPBE (4 atoms): 182 s on 8 vCPUs (AMD EPYC).", "r²SCAN+rVV10 search for saddles and their ends in VASP, with the learned potential PET-MAD choosing the steps, 2 runs (100 atoms): 43,027 to 87,649 s each on 32 vCPUs (AMD EPYC).", "rev-vdW-DF2 single point in VASP, after a rough start in RPBE, 5 runs (96 to 100 atoms): 176 to 800 s each on 16 vCPUs (AMD EPYC, Intel Xeon).", "RPBE single point in VASP, after a rough start in RPBE, 5 runs (96 to 100 atoms): 97 to 1,900 s each on 16 vCPUs (AMD EPYC, Intel Xeon).", "HSE06-D3(BJ) single point in VASP, after a rough start in RPBE, 5 runs (96 to 100 atoms): 237 to 4,366 s each on 32 vCPUs (AMD EPYC, Intel Xeon).", "rev-vdW-DF2 single point of a molecule in VASP, after a rough start in RPBE (4 atoms): 37 s on 8 vCPUs (AMD EPYC).", "RPBE single point of a molecule in VASP, after a rough start in RPBE (4 atoms): 19 s on 8 vCPUs (AMD EPYC).", "HSE06-D3(BJ) single point of a molecule in VASP, after a rough start in RPBE (4 atoms): 32 s on 8 vCPUs (AMD EPYC).", "r²SCAN+rVV10 force constants by finite differences in VASP, 4 runs (96 to 100 atoms): 1,742 to 8,865 s each on 32 vCPUs (AMD EPYC, Intel Xeon).", "r²SCAN+rVV10 force constants by finite differences in VASP (4 atoms): 621 s on 8 vCPUs (AMD EPYC)."]}